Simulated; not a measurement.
{"formula": "IrSbTe", "space_group": "P2_13", "property": "self-trapping of a carrier as a small polaron", "of": {"carrier": "hole"}, "method": {"name": "r²SCAN supercell at one k-point, searched from several distortions in PBEsol, with the carrier's self-interaction avoided by taking its energy from an orbital of the distorted, neutral cell and its forces from a run with a twentieth of it", "program": "VASP 6.6.1, with our DFT code for the permittivities", "known_error": "In 34 cases in oxides and halides, of which only three were free holes, it agreed with measurement on whether a carrier traps itself."}, "notes": ["A starting distortion around a single atom was calculated for Ir, Te and Sb. Much of the valence-band top lies on Ir.", "The values leave out spin–orbit coupling."], "caution": "Some of these results are doubtful; see the notes after them.", "structure": {"cell": {"a": 6.448}, "sites": [["Ir", "4a", 0.0021, 0.0021, 0.0021], ["Sb", "4a", 0.6268, 0.6268, 0.6268], ["Te", "4a", 0.3749, 0.3749, 0.3749]], "relaxed_in": "r²SCAN", "starting_structure": "a calculated one from the Materials Project"}, "values": {"trapping_energy_eV": 0.0}, "ground_state": {"method": "r²SCAN", "program": "our DFT code", "energy_above_hull_meV_per_atom": 0, "magnetic_order": "none"}, "notes_on_the_results": {"notes": ["The supercell has 48 atoms, and its images lie 11.2 Å apart. In that cell, at one mean-value k-point, away from Γ, VASP relaxed four starting distortions with PBEsol, in which none bound the hole, and then the likeliest of them with r²SCAN. In r²SCAN, at that k-point, the undistorted cell's highest filled orbital is 43% on Te, 33% on Ir and 24% on Sb, counting only what lies within spheres about the atoms.", "No self-trapped hole was found. From the likeliest starting structure it spread too far to count as localised in both functionals, even when the forces that it exerts on the atoms were artificially increased. So the trapping energy is given as 0. A large polaron, wider than the cell, isn't ruled out.", "Another form of this crystal is 4 meV per atom lower, so this one may be unstable to a distortion that this supercell can't hold.", "The remaining notes are on the crystal's structure and ground state.", "Without spin–orbit coupling, a narrow gap in r²SCAN of a compound of Sb, Te, Hg or Tl can be too wide as well as too narrow."]}, "run_times": {"this_property": ["Our DFT code, r²SCAN single point (12 atoms, 32 k-points): 9 s on 4 vCPUs (AMD EPYC).", "Our DFT code, r²SCAN DFPT Γ-point phonons, permittivity and Born charges with their ground state (12 atoms, 5×5×5 k-mesh, further k-points of its own for the field's response): 53 s on 16 vCPUs (AMD EPYC)."]}}